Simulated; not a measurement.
{"reaction": "[Ni(OH)(H₂O)₅]²⁺ + H⁺ + e⁻ ⇌ [Ni(H₂O)₆]²⁺", "what": "Reduction of Ni(III) with only water's ligands, at a net charge of +2, to Ni(II), with a proton for each electron", "about": "An equilibrium in water at 25 °C and infinite dilution, of the sort that decides what wet etches, cleans and polishes dissolve and keep in solution. A complex here has one central atom, and is given in its lowest form found, with whatever number of bound waters that has. Ions and ligands are crossed to fill series, so many of these species would really precipitate, polymerise or react further, or form too slowly to be seen, and none of that is considered.", "series": ["Reduction of M(III) with only water's ligands, at a net charge of +2, to M(II), with a proton for each electron", "Reduction of Ni(III) with only water's ligands, at a net charge of q, to Ni(II), with a proton for each electron"], "method": {"solvent": "There are two models of the water, both inside a continuum. The fuller one gives each solute 12 explicit outer waters, beyond any that are bound to its centre. The other has no outer waters. The continuum has no hydrogen bonds, and hydrates small or highly charged ions too weakly, so without outer waters a reaction that neutralises charge is often too favourable by many powers of ten.", "structures": "The learned potential OrbMol-v2, with a cheap continuum and corrections from DFT, searched the number of bound waters, the donors, the protons' places, the shape and the conformation. The lowest forms were then relaxed in B3LYP-D4 by PySCF, in C-PCM water with SMD's radii, with def2-SVP on H to F, def2-TZVP on heavier atoms (less the main groups' f functions), and diffuse functions on N, chalcogens and halogens. They were ranked by their free energy in ωB97M-V, the main method, less 8 kJ/mol for each bound water, which is our estimate of its gain from outer waters. The lowest was given outer waters, as were any close second and any likely form with one or two more bound waters, which may last only among outer ones. The lowest of those was then taken, by that method and the potential's vibrations, or by DFT's own where those were in doubt. It's used in every method. The model with no outer waters uses the form from which that cluster was begun, which needn't be its own lowest. Except under its clusters, a species is described below as it is with no outer waters.", "outer_waters": "The learned potential searched about 250 arrangements of the outer waters on that form, and B3LYP-D4 relaxed the whole of the likeliest cluster in which the solute keeps its protons and ligands. Its vibrations are from one-sided differences of DFT's forces, less the potential's estimate of their anharmonic error. A solute X has the chemical potential of X(H₂O)₁₂, less that of (H₂O)₁₂ at a twelfth of the liquid's concentration. One minimum so stands for the liquid's many arrangements. Bound waters may come off as it relaxes, which leaves more than 12 outer ones, and those further ones are subtracted at water's own chemical potential. The solute's conformation isn't searched again among the waters, so it may keep an inner hydrogen bond that they would really open. A free ligand, or an ion with only water's ligands, usually has the mean of two or three independent searches. Any CCSD(T) value with outer waters is ωB97M-V's, plus what CCSD(T) changes in the reaction without them, in which each proton is for this counted as H₃O⁺ less H₂O. There is none if a species has another form among the waters.", "free_energies": "All methods share the terms for nuclear motion: a rigid rotor with B3LYP-D4's unscaled harmonic vibrations, from differences of its forces, with Grimme's free-rotor entropy for modes under about 100 cm⁻¹. Small imaginary wavenumbers, which waters' nearly free turns often give, count as real. The terms include the spin's multiplicity and the symmetry number, which for a complex and its clusters is that of its donors on the nearest ideal polyhedron, halved if it's chiral and its ligand isn't. A linear complex has the whole molecule's, if that is larger. Other forms, conformers and orbital degeneracy aren't counted. Solutes are at 1 mol/L, and water is the pure liquid.", "energies": "Final energies are single points by PySCF, in the def2-TZVPD basis with density fitting, in SMD's continuum of water at 25 °C, with SMD18's radii for Br and I and at least 2 Å for each metal. Elements past Kr have def2's scalar-relativistic core potentials, and there is no other relativity, no spin–orbit coupling and no counterpoise correction. The second continuum is C-PCM, with 1.2 times the van der Waals radii (1.32 Å for H, and at least 2.4 Å for metals) and no surface tensions. The values in a vacuum are on the same structures. There most ions with two or more negative charges don't bind their last electrons, which only the basis holds in. Open shells are unrestricted. Several fillings of the centre's open shell were tried where its levels lie close. ", "water": "With outer waters, a water molecule's chemical potential is the step from (H₂O)₁₂ to (H₂O)₁₃, by the means of about 16 searches of each. Without them, it's that of one molecule in the continuum, at 55.34 mol/L.", "electrons": "The electron is at the standard hydrogen electrode, with H₂ gas at 1 bar calculated in the same method.", "properties": "Charges, spins and Wiberg's bond orders are of ωB97M-V's orbitals in SMD, in intrinsic atomic orbitals that are built on the free atoms' Hartree–Fock orbitals. The frontier levels are that calculation's too, where the lowest empty one is often a diffuse state, and the dipole is about the centre of mass.", "tests": "Of 464 species that were searched again with twice the starts, 13 came out over 14 kJ/mol lower with outer waters, which is 2.5 powers of ten in a constant, and 13 as much higher. The largest fall was 25 kJ/mol. Of 925 searches of outer waters on ions that had several, 1 ended over 25 kJ/mol above their middle one, or the lower of two. Such a stray is left out, but wouldn't be noticed in a complex with a ligand, which nearly always has only one. In 189 reactions with no outer waters, ωB97M-V/def2-QZVPPD was 2.9 kJ/mol from the main method on average (4.2% of their free energies' mean size). In 189 reactions with no outer waters, ωB97M-V by Psi4 was 0.9 kJ/mol from the main method on average (1.3% of their free energies' mean size).", "runs": "The runs below include those on rival forms, whose warnings needn't apply to the forms that are used."}, "doubts": ["Some of these results are doubtful; see the notes after them."], "results": [{"model": "with 12 outer waters", "equation": "[Ni(OH)(H₂O)₅]²⁺ + H⁺ + e⁻ ⇌ [Ni(H₂O)₆]²⁺", "known_error": "Against 76 potentials that were measured, or follow from measured constants, ωB97M-V's values with 12 outer waters were 0.20 V off on average (34% of their mean size), with a mean error of +0.12. The other methods' average misses were: PBE0-D3(BJ) 0.19, r²SCAN-D4 0.31, CCSD(T) 0.08 (on 12). Between like-charged cases that differ only in the ion or the ligand, the 104 changes were off by 35% of their measured mean size, and 96% of the 83 of 0.2 V or more had the right sign. Within one oxidation state, the 46 changes were off by 14% of their measured mean size, and 100% of the 35 of 0.2 V or more had the right sign. The check of ωB97M-V, whose marks were 0.3 V, 50% and 85%, was passed. For the 7 with this case's charges, the mean error was +0.11, with a standard deviation of 0.21. For the 47 with only water's ligands, the mean error was +0.14, with a standard deviation of 0.27. Too few have this ion to give an error for those.", "scatter": "Independent searches of one solute's outer waters scatter by about 6 kJ/mol, which here is a standard deviation of about 0.05 in the value.", "standard potential against the hydrogen electrode, in V": {"ωB97M-V": 2.68, "PBE0-D3(BJ)": 2.58, "r²SCAN-D4": 2.19}, "agreement": "The 3 methods agree in sign, and span 0.49, or 18% of ωB97M-V's value. They share the structures and the model of the water, whose errors aren't in that spread."}, {"model": "with no outer waters", "equation": "[Ni(OH)(H₂O)₅]²⁺ + H⁺ + e⁻ ⇌ [Ni(H₂O)₆]²⁺", "known_error": "Against 76 potentials that were measured, or follow from measured constants, ωB97M-V's values with no outer waters were 0.47 V off on average (83% of their mean size), with a mean error of +0.43. The other methods' average misses were: PBE0-D3(BJ) 0.36, r²SCAN-D4 0.27, LC-ωPBE-D3(BJ) 0.44, CCSD(T) 0.29 (on 12). Between like-charged cases that differ only in the ion or the ligand, the 104 changes were off by 29% of their measured mean size, and 99% of the 83 of 0.2 V or more had the right sign. Within one oxidation state, the 46 changes were off by 18% of their measured mean size, and 100% of the 35 of 0.2 V or more had the right sign. The check of ωB97M-V, whose marks were 0.3 V, 50% and 85%, was missed. For the 7 with this case's charges, the mean error was +0.40, with a standard deviation of 0.06. For the 47 with only water's ligands, the mean error was +0.43, with a standard deviation of 0.37. Too few have this ion to give an error for those.", "standard potential against the hydrogen electrode, in V": {"ωB97M-V": 2.82, "PBE0-D3(BJ)": 2.72, "r²SCAN-D4": 2.3, "LC-ωPBE-D3(BJ)": 2.79}, "agreement": "The 4 methods agree in sign, and span 0.52, or 18% of ωB97M-V's value. They share the structures and the model of the water, whose errors aren't in that spread.", "in_another_continuum": {"ωB97M-V in C-PCM": 2.87}}], "change_per_unit_of_pH_V": -0.059, "free_energy's_parts_kJ_per_mol, with H₂ as the reductant": {"ωB97M-V energy in a vacuum": -339.5, "ωB97M-V SMD solvation": 29.3, "B3LYP-D4 nuclear motion, with spin and symmetry": 38.0, "total with no outer waters": -272.2, "ωB97M-V change to the model with outer waters": 13.9, "total with 12 outer waters": -258.2}, "species": [{"species": "[Ni(OH)(H₂O)₅]²⁺", "spin": "quartet", "spins_tried": ["doublet", "quartet"], "ωB97M-V_⟨S²⟩": 3.759, "coordination_number": 6, "shape": "octahedral", "opposite_each_other": ["H₂O and H₂O", "H₂O and H₂O", "H₂O and OH"], "bonds_to_the_centre": [{"donor": "OH", "B3LYP-D4_lengths_Å": [1.91], "ωB97M-V_bond_orders": [0.4]}, {"donor": "H₂O", "B3LYP-D4_lengths_Å": [2.068, 2.071, 2.072, 2.08, 2.08], "ωB97M-V_bond_orders": [0.17, 0.18, 0.17, 0.17, 0.17]}], "ωB97M-V_charges_e": {"Ni": 1.46, "H₂O, on average": 0.1, "OH": 0.02}, "ωB97M-V_spin_on_the_centre": 1.83, "most_positive_proton": {"on": "O", "ωB97M-V_charge_e": 0.452, "B3LYP-D4_bond_length_Å": 0.983}, "ωB97M-V_levels_eV": {"highest filled": -11.489, "lowest empty": -3.04}, "ωB97M-V_dipole_D": 6.01, "ωB97M-V_SMD_solvation_energy_kJ_per_mol": -945.9, "B3LYP-D4_zero_point_energy_kJ_per_mol": 357.5, "symmetry_number": 4, "searched": {"relaxations by the learned potential": 792, "constitutions ranked by DFT": 18, "forms that DFT began to relax": 23}, "other_forms": [{"form": "[Ni(OH)(H₂O)₅]²⁺", "spin": "doublet", "shape": "octahedral", "donors": {"OH": 1, "H₂O": 5}, "free_energy_above_it_with_no_outer_waters_kJ_per_mol": {"ωB97M-V": 18.7, "PBE0-D3(BJ)": 18.1, "r²SCAN-D4": -8.1, "LC-ωPBE-D3(BJ)": 15.0}}], "B3LYP-D4_harmonic_wavenumbers_cm⁻¹": "47 55 111 113 122 127 145 149 161 166 169 174 180 189 206 285 295 342 359 374 394 454 478 483 496 500 618 624 636 644 663 709 1575 1578 1582 1583 1584 3639 3737 3738 3738 3740 3743 3810 3812 3813 3814 3815", "B3LYP-D4_atoms_Å": "Ni 0.000 0.000 0.000; O -1.767 -0.258 -1.049; O -1.109 0.532 1.662; O 0.018 1.987 -0.614; O 1.068 -0.521 -1.495; O -0.019 -1.985 0.620; O 1.677 0.307 1.177; H 0.533 -2.142 1.405; H -2.526 -0.462 -0.476; H -1.777 1.221 1.509; H 1.203 0.203 -2.146; H 2.452 0.653 0.703; H -0.841 2.290 -0.951; H -0.898 -2.329 0.850; H -1.577 -0.201 2.095; H -1.744 -0.968 -1.713; H 0.265 2.623 0.079; H 1.514 0.933 1.903", "forms_compared_with_outer_waters": {"about": "Each is from its own search, and as DFT left it. Their free energies are by ωB97M-V and the learned potential's vibrations, and are unsure by about 10 kJ/mol. ", "forms": [{"form": "[Ni(OH)(H₂O)₅]²⁺", "spin": "quartet", "shape": "octahedral", "donors": {"H₂O": 5, "OH": 1}, "free_energy_kJ_per_mol": 0}, {"form": "[Ni(OH)(H₂O)₅]²⁺", "spin": "doublet", "shape": "octahedral", "donors": {"OH": 1, "H₂O": 5}, "free_energy_kJ_per_mol": 12}]}, "its_clusters_with_outer_waters": [{"hydrogen_bonds_given_to_the_outer_waters": 11, "hydrogen_bonds_taken_from_them": 4, "ωB97M-V_charge_on_them_e": 0.59, "B3LYP-D4_bonds_to_the_centre_Å": {"OH": [1.931], "H₂O": [2.074, 2.103, 2.103, 2.104, 2.111]}, "ωB97M-V_chemical_potential_less_that_with_no_outer_waters_kJ_per_mol": -29.1}, {"hydrogen_bonds_given_to_the_outer_waters": 11, "hydrogen_bonds_taken_from_them": 3, "ωB97M-V_charge_on_them_e": 0.65, "B3LYP-D4_bonds_to_the_centre_Å": {"OH": [1.919], "H₂O": [2.076, 2.09, 2.093, 2.105, 2.107]}, "ωB97M-V_chemical_potential_less_that_with_no_outer_waters_kJ_per_mol": -28.2}, {"hydrogen_bonds_given_to_the_outer_waters": 11, "hydrogen_bonds_taken_from_them": 2, "ωB97M-V_charge_on_them_e": 0.73, "B3LYP-D4_bonds_to_the_centre_Å": {"OH": [1.927], "H₂O": [2.07, 2.09, 2.097, 2.098, 2.101]}, "ωB97M-V_chemical_potential_less_that_with_no_outer_waters_kJ_per_mol": -42.7}], "the_first_cluster's_B3LYP-D4_atoms_Å": "Ni 0.000 0.000 0.000; O -1.779 -0.307 -1.095; O -1.135 0.775 1.592; O 0.176 1.910 -0.788; O 1.094 -0.704 -1.427; O -0.202 -1.925 0.821; O 1.773 0.305 1.091; H 0.652 -2.198 1.251; H -2.539 -0.696 -0.582; H -1.826 1.440 1.323; H 0.548 -1.261 -2.072; H 2.430 0.857 0.585; H -0.671 2.246 -1.158; H -0.897 -1.933 1.526; H -1.621 0.053 2.060; H -1.603 -0.927 -1.838; H 0.523 2.597 -0.167; H 1.585 0.833 1.902; O -2.303 -1.521 2.447; H -2.649 -1.889 3.274; H -3.027 -1.562 1.771; O -3.880 -1.259 0.301; H -4.418 -1.950 -0.113; H -4.490 -0.481 0.463; O -0.821 -3.989 -0.943; H -0.638 -3.299 -0.263; H -1.711 -4.315 -0.741; O -6.884 1.660 -1.346; H -6.527 1.357 -2.196; H -6.968 2.621 -1.449; O 3.387 2.062 -0.162; H 4.263 2.171 0.237; H 2.846 2.804 0.190; O -5.314 0.922 0.833; H -5.851 1.208 0.059; H -4.576 1.570 0.890; O 2.296 -2.315 1.746; H 2.349 -1.341 1.612; H 2.422 -2.450 2.698; O -2.370 2.277 -1.740; H -2.722 2.541 -2.603; H -2.339 1.292 -1.725; O 0.820 1.994 3.029; H -0.039 1.608 2.736; H 0.822 1.986 3.998; O -3.042 2.532 0.862; H -3.003 3.421 1.244; H -2.880 2.637 -0.107; O 1.382 3.643 0.926; H 1.169 4.586 0.993; H 1.196 3.247 1.810; O -0.650 -2.103 -2.837; H -0.757 -2.931 -2.295; H -0.604 -2.364 -3.769"}, {"species": "[Ni(H₂O)₆]²⁺", "spin": "triplet", "spins_tried": ["triplet"], "ωB97M-V_⟨S²⟩": 2.003, "coordination_number": 6, "shape": "octahedral", "bonds_to_the_centre": [{"donor": "H₂O", "B3LYP-D4_lengths_Å": [2.083, 2.084, 2.085, 2.086, 2.086, 2.088], "ωB97M-V_bond_orders": [0.17, 0.17, 0.17, 0.17, 0.17, 0.16]}], "ωB97M-V_charges_e": {"Ni": 1.42, "H₂O, on average": 0.1}, "ωB97M-V_spin_on_the_centre": 1.78, "most_positive_proton": {"on": "O", "ωB97M-V_charge_e": 0.436, "B3LYP-D4_bond_length_Å": 0.972}, "ωB97M-V_levels_eV": {"highest filled": -11.33, "lowest empty": 0.349}, "ωB97M-V_dipole_D": 3.65, "ωB97M-V_SMD_solvation_energy_kJ_per_mol": -916.6, "B3LYP-D4_zero_point_energy_kJ_per_mol": 390.5, "B3LYP-D4_symmetric_stretch_of_the_bonds_to_the_centre_cm⁻¹": 361, "symmetry_number": 24, "searched": {"relaxations by the learned potential": 264, "constitutions ranked by DFT": 7, "forms that DFT began to relax": 5}, "B3LYP-D4_harmonic_wavenumbers_cm⁻¹": "45 73 110 113 116 120 126 140 148 149 153 156 165 167 174 275 277 351 354 357 361 451 459 463 469 482 489 574 590 608 611 615 640 1581 1583 1584 1586 1588 1591 3744 3745 3746 3746 3747 3749 3816 3816 3818 3818 3820 3821", "B3LYP-D4_atoms_Å": "Ni 0.000 0.000 0.000; O -0.875 0.714 1.756; O 0.866 1.861 -0.376; O 1.684 -0.491 1.123; O -0.955 -1.823 0.335; O 0.916 -0.858 -1.666; O -1.671 0.610 -1.086; H -0.393 1.461 2.150; H -1.779 1.043 1.617; H 1.835 1.858 -0.316; H 0.664 2.232 -1.251; H 2.194 -1.231 0.754; H 1.489 -0.748 2.040; H -0.428 -2.600 0.085; H -1.201 -1.969 1.264; H 0.291 -1.131 -2.358; H 1.538 -0.257 -2.109; H -2.211 -0.131 -1.408; H -1.470 1.143 -1.873", "its_clusters_with_outer_waters": [{"hydrogen_bonds_given_to_the_outer_waters": 12, "hydrogen_bonds_taken_from_them": 6, "ωB97M-V_charge_on_them_e": 0.51, "B3LYP-D4_bonds_to_the_centre_Å": {"H₂O": [2.1, 2.103, 2.104, 2.112, 2.113, 2.114]}, "ωB97M-V_chemical_potential_less_that_with_no_outer_waters_kJ_per_mol": -19.2}, {"hydrogen_bonds_given_to_the_outer_waters": 12, "hydrogen_bonds_taken_from_them": 5, "ωB97M-V_charge_on_them_e": 0.55, "B3LYP-D4_bonds_to_the_centre_Å": {"H₂O": [2.098, 2.099, 2.101, 2.102, 2.119, 2.124]}, "ωB97M-V_chemical_potential_less_that_with_no_outer_waters_kJ_per_mol": -19.9}, {"hydrogen_bonds_given_to_the_outer_waters": 12, "hydrogen_bonds_taken_from_them": 5, "ωB97M-V_charge_on_them_e": 0.56, "B3LYP-D4_bonds_to_the_centre_Å": {"H₂O": [2.079, 2.094, 2.108, 2.108, 2.121, 2.14]}, "ωB97M-V_chemical_potential_less_that_with_no_outer_waters_kJ_per_mol": -19.3}], "the_first_cluster's_B3LYP-D4_atoms_Å": "Ni 0.000 0.000 0.000; O -0.900 0.440 1.859; O 1.090 1.795 0.012; O 1.523 -0.961 1.087; O -1.135 -1.782 -0.008; O 0.898 -0.550 -1.833; O -1.524 1.017 -1.033; H -0.447 1.215 2.273; H -1.839 0.726 1.698; H 2.076 1.697 -0.032; H 0.820 2.375 -0.739; H 2.276 -1.181 0.480; H 1.193 -1.816 1.453; H -1.080 -2.212 -0.895; H -0.760 -2.423 0.646; H 0.338 -1.224 -2.285; H 1.041 0.165 -2.498; H -2.055 0.466 -1.660; H -1.153 1.769 -1.550; O 3.768 1.404 0.247; H 3.653 1.258 1.220; H 4.408 2.126 0.151; O 3.448 -1.153 -0.819; H 2.671 -1.009 -1.399; H 3.733 -0.247 -0.571; O -0.996 -2.323 -2.667; H -1.830 -1.819 -2.824; H -1.040 -3.127 -3.206; O -0.017 2.988 -2.158; H 0.488 2.565 -2.892; H -0.169 3.912 -2.407; O 1.398 1.344 -3.787; H 1.066 1.089 -4.663; H 2.346 1.514 -3.915; O 2.929 0.761 2.782; H 2.404 0.072 2.316; H 2.272 1.468 2.940; O -3.859 -1.381 0.069; H -2.912 -1.638 0.174; H -4.381 -2.142 0.363; O 0.696 2.517 2.618; H 0.407 3.404 2.877; H 0.858 2.546 1.647; O -3.389 1.182 1.065; H -3.751 0.293 0.855; H -2.900 1.406 0.247; O -3.136 -0.658 -2.483; H -3.802 -0.326 -3.104; H -3.624 -0.959 -1.680; O 0.109 -3.100 2.000; H -0.321 -2.690 2.795; H 0.309 -4.022 2.218; O -1.003 -1.495 3.846; H -1.933 -1.645 4.075; H -1.016 -0.773 3.173"}], "notes_on_the_results": {"doubts": ["[Ni(OH)(H₂O)₅]²⁺: Its OH has a spin population of 1.0 in ωB97M-V, and so is largely a radical. The centre's oxidation state is only formal.", "[Ni(OH)(H₂O)₅]²⁺: In a cluster with outer waters: Its OH has a spin population of 1.0 in ωB97M-V, and so is largely a radical. The centre's oxidation state is only formal."]}, "run_times": ["a search by a learned potential (OrbMol-v2, with a cheap continuum), with single points by B3LYP-D4 in C-PCM water in PySCF, 6 runs (3 to 19 atoms): 18 to 311 s each on 8 vCPUs (AMD EPYC, Intel Xeon).", "relaxation of the likeliest forms by B3LYP-D4 in C-PCM water, in PySCF, 5 runs (18 to 19 atoms): 481 to 1,172 s each on 8 vCPUs (AMD EPYC).", "a search by a learned potential (OrbMol-v2, with a cheap continuum), with single points and forces by B3LYP-D4 in C-PCM water in PySCF, 3 runs (18 to 19 atoms): 189 to 256 s each on 8 vCPUs (AMD EPYC).", "relaxation of the likeliest forms by B3LYP-D4 in C-PCM water, in PySCF (3 atoms): 17 s on 4 vCPUs (AMD EPYC).", "vibrations by B3LYP-D4 in C-PCM water, in PySCF, 2 runs (2 to 3 atoms): 5 to 7 s each on 4 vCPUs (AMD EPYC).", "def2-TZVPD single points in PySCF, in four functionals in SMD water, and in ωB97M-V also in C-PCM and a vacuum, 13 runs (2 to 19 atoms): 5 to 678 s each on 4 vCPUs (AMD EPYC, Intel Xeon).", "vibrations by B3LYP-D4 in C-PCM water, in PySCF, 3 runs (18 to 19 atoms): 258 to 352 s each on 16 vCPUs (AMD EPYC).", "a search of outer waters by a learned potential (OrbMol-v2, with a cheap continuum), 9 runs (54 to 55 atoms): 633 to 1,250 s each on 32 vCPUs (AMD EPYC, Intel Xeon).", "relaxation with outer waters by B3LYP-D4 in C-PCM water, in PySCF, 8 runs (54 to 55 atoms): 886 to 3,371 s each on 16 vCPUs (AMD EPYC, Intel Xeon).", "def2-TZVPD single points in PySCF, in three functionals in SMD water, 8 runs (54 to 55 atoms): 1,326 to 2,014 s each on 16 vCPUs (AMD EPYC, Intel Xeon).", "relaxation with outer waters by B3LYP-D4 in C-PCM water, in PySCF (54 atoms): 1,578 s on 32 vCPUs (AMD EPYC).", "def2-TZVPD single points in PySCF, in three functionals in SMD water (54 atoms): 952 s on 32 vCPUs (AMD EPYC).", "vibrations with outer waters by B3LYP-D4 in C-PCM water, in PySCF, 18 runs (54 to 55 atoms): 1,627 to 2,385 s each on 32 vCPUs (AMD EPYC, Intel Xeon).", "relaxation by B3LYP-D4 in C-PCM water, in PySCF (2 atoms): 17 s on 4 vCPUs (AMD EPYC)."]}